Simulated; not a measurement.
{"formula": "TbCuAl", "space_group": "P-62m", "property": "electric field gradients and quadrupole couplings", "method": {"name": "r²SCAN", "program": "our DFT code", "known_error": "In our tests on 74 crystals, 83 quadrupole couplings of various elements lay typically 10% from the measured ones, and within 25% four times in five, though small ones can be far off."}, "notes": ["The gradients are for atoms at rest. Vzz is the tensor's principal value of largest size. A coupling is the size of eQVzz/h, for the isotope's tabulated quadrupole moment Q (Stone, IAEA, INDC(NDS)-0833, 2021). A site's number counts its element's sites in the structure's order.", "In our tests on five metals of lanthanides with 4f in the core, each relaxed in both codes, our DFT code's and VASP's gradients at atoms other than the lanthanide and Pt differed by up to a quarter, and small ones and their asymmetries by more.", "Any hyperfine field from the 4f moments of Tb is left out.", "The remaining notes are on the crystal's structure and ground state.", "Tb is calculated as trivalent, with its 4f electrons held in the core, so their moment and levels are left out. Its PAW file is pslibrary's, regenerated with an added f projector that was set by agreement with VASP."], "caution": "Some of these results are doubtful; see the notes after them.", "values": {"sites": {"Tb": {"Vzz_1e21_V_per_m2": null}, "Cu1": {"Vzz_1e21_V_per_m2": -1.57, "asymmetry": 0.0, "Vzz_axis": "along c", "isotope": "63Cu", "quadrupole_coupling_size_MHz": 8.36, "highest_NQR_line_MHz": 4.18}, "Cu2": {"Vzz_1e21_V_per_m2": 4.53, "asymmetry": 0.0, "Vzz_axis": "along c", "isotope": "63Cu", "quadrupole_coupling_size_MHz": 24.1, "highest_NQR_line_MHz": 12.0}, "Al": {"Vzz_1e21_V_per_m2": 0.64, "asymmetry": 0.08, "isotope": "27Al", "quadrupole_coupling_size_MHz": 2.27, "highest_NQR_line_MHz": 0.68}}}, "structure": {"cell": {"a": 7.038, "c": 3.988}, "sites": [["Tb", "3f", 0.416, 0, 0], ["Cu", "1a", 0, 0, 0], ["Cu", "2d", "1/3", "2/3", 0.5], ["Al", "3g", 0.7673, 0, 0.5]], "relaxed_in": "r²SCAN", "starting_structure": "a calculated one from the Materials Project"}, "ground_state": {"method": "r²SCAN", "program": "our DFT code", "energy_above_hull_meV_per_atom": 0, "magnetic_order_without_4f_moments": "none"}, "notes_on_the_results": {"notes": ["In 10²¹ V/m², Vzz comes out as +2.26 (asymmetry 0.45) at Tb. That isn't given as a value, since the 4f electrons are frozen as a round shell, which leaves out their own gradient.", "By Löwdin's projections, Cu1's d orbitals hold 9.67 electrons, and dxy + dx²−y² − (dxz + dyz)/2 − dz² is +0.03, with z along the axis of Vzz; Cu2's d orbitals hold 9.67 electrons, and dxy + dx²−y² − (dxz + dyz)/2 − dz² is +0.02, with z along the axis of Vzz. These counts move charge from anions to cations, so they compare only between sites with like neighbours, and to about 0.03 electron. A positive imbalance makes Vzz more positive, but uneven p orbitals, which aren't counted, often outweigh it.", "At Al, a coarser mesh of k-points may change the gradient by up to a quarter, or by 0.04 × 10²¹ V/m² where it is small.", "The remaining notes are on the crystal's structure and ground state.", "Learned potentials relaxed some other structures of this formula and put them higher, and DFT didn't calculate them, so one may still be lower."]}, "run_times": {"this_property": ["Our DFT code, r²SCAN single point with electric field gradients (9 atoms, 3,024 k-points): 22 s on 16 vCPUs (AMD EPYC).", "Our DFT code, r²SCAN single point with electric field gradients (9 atoms, 1,296 k-points): 36 s on 4 vCPUs (AMD EPYC).", "Our DFT code, r²SCAN single point (9 atoms, 588 k-points): 57 s on 4 vCPUs (Intel Xeon).", "Together these used 12 vCPU-minutes."]}}